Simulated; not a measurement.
{"formula": "Sc2W3O12", "space_group": "Pbcn", "property": "point defect", "of": {"defect": "interstitial H"}, "method": {"name": "HSE06 supercell at one k-point, with the atoms held where r²SCAN left them after a search in PBEsol, and corrected for its size", "program": "VASP 6.6.1, with our DFT code for the band gap and the permittivities, and pydefect 0.10.1 for the correction", "known_error": "Hydrogen's levels were 0.09 eV from measured ones on average in eight semiconductors, though in wide gaps it came out deep where a shallow state is also seen."}, "notes": ["Charges from +1 to −1 were calculated, in a supercell of 68 atoms whose images lie 9.6 Å apart. There, at one mean-value k-point, away from Γ, VASP relaxed eleven defect structures with PBEsol, and then, with r²SCAN, the best at each charge that the defect held. A relaxation stops, often at its first step in the second functional, once it is predicted to gain under 4 meV more in the first or 8 meV in the second, and that gain is counted. One that runs out of steps may have up to 50 meV left. The size correction (after Kumagai and Oba) uses a static permittivity of 7.2 to 7.7 by axis.", "VASP then ran HSE06 on three of the defect's structures and on the perfect cell, with the atoms held. Those are the states that were stable in r²SCAN or might become so, and the hybrid hasn't tested any other charge. The valence-band top is the perfect cell's highest level, moved by r²SCAN's step from its k-point to the true top, and the gap of 5.7 eV is HSE06's by our DFT code. These values leave out spin–orbit coupling, which hardly changes the ground state's gap.", "Only its likeliest places were calculated, so a lower one may have been missed. Only the nearest neighbours are listed, so longer bonds may be left out.", "The remaining notes are on the crystal's structure and ground state.", "In a wide-gap oxide of Ti, V, Nb, Ta, Mo or W, the gap in r²SCAN is typically 0 to 15% below the measured edge of absorption, by our tests."], "caution": "Some of these results are doubtful; see the notes after them.", "values": {"host_band_gap_eV": 5.75, "stable_charges": [1, 0, -1], "transition_levels": [{"charges": "+1/0", "above_valence_band_eV": 4.49, "below_conduction_band_eV": 1.26}, {"charges": "0/-1", "above_valence_band_eV": 4.53, "below_conduction_band_eV": 1.21}]}, "structure": {"cell": {"a": 13.365, "b": 9.621, "c": 9.718}, "sites": [["Sc", "8d", 0.119, 0.2493, 0.0342], ["W", "4c", 0, 0.9755, 0.25], ["W", "8d", 0.1444, 0.3959, 0.3809], ["O", "8d", 0.0275, 0.3216, 0.4247], ["O", "8d", 0.0604, 0.1301, 0.8742], ["O", "8d", 0.0904, 0.0828, 0.1689], ["O", "8d", 0.1397, 0.4219, 0.9081], ["O", "8d", 0.1692, 0.3634, 0.2044], ["O", "8d", 0.2392, 0.3212, 0.4853]], "relaxed_in": "r²SCAN", "starting_structure": "a measured one from the Crystallography Open Database"}, "ground_state": {"method": "r²SCAN", "program": "our DFT code", "energy_above_hull_meV_per_atom": 0, "magnetic_order": "none"}, "notes_on_the_results": {"notes": ["As the Fermi level rises through the gap, the defect's charge goes from +1 to 0, then −1. (+1/0) lies 4.49 eV above the valence-band top and 1.26 eV below the conduction-band bottom. (0/−1) lies 4.53 eV above the valence-band top and 1.21 eV below the conduction-band bottom.", "Counting from the valence-band top, the study from r²SCAN's energies, in the same gap, has (+1/−1) at 4.37 eV.", "At a charge of +1, it has 1 O at 0.96 Å. At a charge of 0, with one unpaired electron and 83% of the atoms' spin on one W, it has 1 O at 0.96 Å. At a charge of −1, it has 2 W at 2.06 to 2.11 Å and 4 O at 2.42 to 2.50 Å.", "The charge 0 is stable by only 0.02 eV, which is within this method's error, so it may not be stable at all. In such a compound of W, HSE06's gap may be too wide as well as too narrow, and the levels' depths err with it."]}, "run_times": {"this_property": ["Our DFT code, r²SCAN single point (68 atoms, 8 k-points): 11 s on 16 vCPUs (AMD EPYC).", "Our DFT code, HSE06 single point with band energies (68 atoms, 4 k-points, bands at 3 k-points): 7.9 min on 32 vCPUs (Intel Xeon).", "Our DFT code, r²SCAN single point with band energies (68 atoms, 3×3×3 k-mesh, bands at 4 k-points): 22 s on 16 vCPUs (AMD EPYC).", "Our DFT code, r²SCAN DFPT Γ-point phonons, permittivity and Born charges with their ground state (68 atoms, 8 k-points, further k-points of its own for the field's response): 5.4 min on 16 vCPUs (AMD EPYC).", "pydefect, finite-size charge corrections, 13 runs: 2 to 3 s each on 4 vCPUs, summing to 28 s.", "Its runs, timed or not, include those on the perfect crystal, and the semilocal search for the defect's structures."]}}